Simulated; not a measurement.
{"formula": "ZrRh2Pt", "space_group": "P4/mmm", "property": "orbital make-up of the electronic states", "method": {"name": "r²SCAN, with Löwdin's projections of the states", "program": "our DFT code", "known_error": "In our tests on 61 crystals, our DFT code and VASP agreed within 0.05 eV on a centre and 1 point on a share nine times in ten, but another choice of orbitals often changes a share by 10 to 60% of itself, and typically moves a centre by 0.1 eV, or by 0.3 for an early metal's d and 0.7 for a metal's p."}, "notes": ["Our DFT code projects the states on free atoms' orbitals, made orthogonal by Löwdin's method, and our own script averages over energy, so counts and shares are approximate.", "A shell's centre is the mean energy of the middle 80% of its filled states, over all its element's atoms, and its marks are the means around their 10% and 90% points. Its count includes its share of the bonds, so a formally empty shell has one too.", "Energies are from the Fermi level, and states are counted down to −12 eV, or −17 for Zr 4d. A shell may have gaps between its marks, so its centre is a mean and needn't be a level. Weight in a distant band can pull a mark far out, and the centre too.", "Densities of states are of both spins, and are converged to about 5%, except beside narrow peaks and in dips. Those at the Fermi level are averaged over about 0.1 eV, so beside a steep edge they take in its tail.", "The rest of the states lies in shells that aren't named, such as most elements' outer s, or in no orbital, as between the atoms. Most metals' empty p shells aren't projected on, so their neighbours' counts and shares take in part of that weight.", "These states are calculated without spin–orbit coupling, which would split Pt 5d."], "structure": {"cell": {"a": 3.986, "c": 3.896}, "sites": [["Zr", "1a", 0, 0, 0], ["Rh", "2e", 0, 0.5, 0.5], ["Pt", "1c", 0.5, 0.5, 0]], "relaxed_in": "r²SCAN", "starting_structure": "a calculated one from the Alexandria database"}, "values": {"filled_shells": {"Zr 4d": {"electrons_per_atom": 2.9, "centre_eV": -3.1, "lower_mark_eV": -5.5, "upper_mark_eV": -0.6}, "Rh 4d": {"electrons_per_atom": 8.3, "centre_eV": -2.6, "lower_mark_eV": -4.9, "upper_mark_eV": -0.8}, "Pt 5d": {"electrons_per_atom": 8.8, "centre_eV": -3.8, "lower_mark_eV": -5.3, "upper_mark_eV": -1.4}}, "states_at_the_fermi_level_per_eV_per_atom": 0.62, "mean_states_per_eV_per_atom_in_ranges_from_the_fermi_level": {"−1.5 to 0 eV": 1.01, "−0.3 to 0 eV": 0.65, "0 to 0.3 eV": 0.73, "0 to 1.5 eV": 0.32}, "shares_at_the_fermi_level_percent": {"Rh 4d": 59, "Pt 5d": 17, "Zr 4d": 11, "the rest": 13}, "states_at_the_fermi_level_per_eV_per_atom_of_its_element": {"Zr 4d": 0.26, "Rh 4d": 0.73, "Pt 5d": 0.42}}, "ground_state": {"method": "r²SCAN", "program": "our DFT code", "energy_above_hull_meV_per_atom": 0, "magnetic_order": "none"}, "notes_on_the_results": {"notes": ["Within 1.5 eV of the Fermi level the density of states, per eV and atom and averaged over about 0.1 eV, is highest (1.68) at the lower end of that range. Within 1.5 eV of the Fermi level it is lowest (0.028) at +1.25 eV."]}, "run_times": {"this_property": ["Our DFT code, r²SCAN single point with density of states (4 atoms, 9×9×9 k-mesh, 17×17×17 k-mesh for the density of states): 19 s on 4 vCPUs (AMD EPYC)."]}}